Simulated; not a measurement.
{"formula": "Ti3VN4", "space_group": "Pm-3m", "property": "orbital make-up of the electronic states", "method": {"name": "r²SCAN, with Löwdin's projections of the states", "program": "our DFT code", "known_error": "In our tests on 61 crystals, our DFT code and VASP agreed within 0.05 eV on a centre and 1 point on a share nine times in ten, but another choice of orbitals often changes a share by 10 to 60% of itself, and typically moves a centre by 0.1 eV, or by 0.3 for an early metal's d and 0.7 for a metal's p."}, "notes": ["Our DFT code projects the states on free atoms' orbitals, made orthogonal by Löwdin's method, and our own script averages over energy, so counts and shares are approximate.", "A shell's centre is the mean energy of the middle 80% of its filled states, over all its element's atoms, and its marks are the means around their 10% and 90% points. Its count includes its share of the bonds, so a formally empty shell has one too.", "What a shell has below the lowest energy that is counted, as in the 2s bands of N, O and F, is left out, so its count can be short.", "Energies are from the Fermi level, and states are counted down to −12 eV. A shell may have gaps between its marks, so its centre is a mean and needn't be a level. Weight in a distant band can pull a mark far out, and the centre too.", "Densities of states are of both spins, and are converged to about 5%, except beside narrow peaks and in dips. Those at the Fermi level are averaged over about 0.1 eV, so beside a steep edge they take in its tail.", "The rest of the states lies in shells that aren't named, such as most elements' outer s, or in no orbital, as between the atoms. Most metals' empty p shells aren't projected on, so their neighbours' counts and shares take in part of that weight.", "The remaining notes are on the crystal's structure and ground state.", "r²SCAN can give a metal moments that are too large, or that the real one lacks, and can choose the wrong order."], "values": {"filled_shells": {"Ti 3d": {"electrons_per_atom": 2.4, "centre_eV": -4.23, "lower_mark_eV": -6.9, "upper_mark_eV": -0.5}, "V 3d": {"electrons_per_atom": 3.5, "centre_eV": -2.97, "lower_mark_eV": -6.3, "upper_mark_eV": -0.5}, "N 2p": {"electrons_per_atom": 4.2, "centre_eV": -5.49, "lower_mark_eV": -7.2, "upper_mark_eV": -3.5}}, "states_at_the_fermi_level_per_eV_per_atom": 0.29, "mean_states_per_eV_per_atom_in_ranges_from_the_fermi_level": {"−1.5 to 0 eV": 0.34, "−0.3 to 0 eV": 0.33, "0 to 0.3 eV": 0.28, "0 to 1.5 eV": 0.68}, "shares_at_the_fermi_level_percent": {"Ti 3d": 63, "V 3d": 19, "N 2p": 16, "the rest": 2}, "states_at_the_fermi_level_per_eV_per_atom_of_its_element": {"Ti 3d": 0.49, "V 3d": 0.44, "N 2p": 0.093}}, "structure": {"cell": {"a": 4.22}, "sites": [["Ti", "3c", 0, 0.5, 0.5], ["V", "1a", 0, 0, 0], ["N", "1b", 0.5, 0.5, 0.5], ["N", "3d", 0.5, 0, 0]], "relaxed_in": "r²SCAN", "starting_structure": "an ordered model of a disordered alloy, made by putting other elements into a structure from the Materials Project or the Crystallography Open Database and relaxing it with the learned potential PET-OMat"}, "ground_state": {"method": "r²SCAN", "program": "our DFT code", "energy_above_hull_meV_per_atom": 1, "magnetic_order": "antiferromagnetic"}, "notes_on_the_results": {"notes": ["Within 1.5 eV of the Fermi level the density of states, per eV and atom and averaged over about 0.1 eV, is highest (1.20) at the upper end of that range. Within 1.5 eV of the Fermi level it is lowest (0.19) at the lower end of that range."]}, "run_times": {"this_property": ["Our DFT code, r²SCAN single point with density of states (16 atoms, 7×7×7 k-mesh, 14×14×14 k-mesh for the density of states, spin-polarised): 24 s on 16 vCPUs (AMD EPYC)."]}}